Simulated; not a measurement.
{"formula": "SrIrF6·2H2O", "space_group": "P2_1/c", "property": "refractive index and optical absorption", "method": {"name": "r²SCAN by independent particles, moved to HSE06's gap, without excitons, local fields, phonons or spin–orbit coupling", "program": "dft", "known_error": "We have no test on magnets, and in our tests on 54 other crystals with direct gaps over 1.2 eV, it missed the refractive index measured below the gap by 3% on average."}, "notes": ["Spin–orbit coupling, which is left out, may change the gap and this spectrum.", "The onsets share the error of HSE06's gap. In our one test on a magnet of a 4d or 5d metal HSE06's gap was about 2 eV wider than the measured one, and in 44 magnetic insulators of 3d metals it missed by 0.7 eV on average.", "Coordinates of k are in the reciprocal axes of the conventional cell.", "The remaining notes are on the crystal's structure and ground state.", "The magnetic orders were compared without spin–orbit coupling, which is strong on Ir, and can change which is lowest.", "r²SCAN can choose the wrong magnetic order, or give one to a crystal that really has none."], "caution": "Some of these results are doubtful; see the notes after them.", "values": {"refractive_index_at_long_wavelengths": 1.56, "electronic_permittivity": 2.42, "refractive_index_at_589_nm": 1.59, "refractive_index_at_589_nm_by_polarisation": {"nearly perpendicular to the bc plane": 1.57, "along b": 1.58, "at 9° from c": 1.63}, "birefringence_at_long_wavelengths": 0.033, "birefringence_at_589_nm": 0.056, "abbe_number": null, "onset_of_direct_absorption_at_1_per_μm_eV": 2.28, "onset_above_band_gap_eV": 0.08, "onset_of_direct_absorption_at_10_per_μm_eV": 5.91, "direct_absorption_at_589_nm_per_μm": 0, "efficiency_of_an_ideal_solar_cell_0.5_μm_thick_by_direct_absorption_percent": 4.9}, "structure": {"cell": {"a": 6.024, "b": 9.692, "c": 11.803, "beta": 110.34}, "sites": [["Sr", "4e", 0.2362, 0.178, 0.0521], ["Ir", "4e", 0.1349, 0.5387, 0.2286], ["O", "4e", 0.192, 0.5878, 0.5888], ["O", "4e", 0.4336, 0.7023, 0.0109], ["H", "4e", 0.2128, 0.601, 0.6741], ["H", "4e", 0.2974, 0.6538, 0.5704], ["H", "4e", 0.3227, 0.6502, 0.9438], ["H", "4e", 0.5311, 0.1444, 0.4183], ["F", "4e", 0.0111, 0.1637, 0.1912], ["F", "4e", -0.0145, 0.6318, 0.0785], ["F", "4e", 0.1591, 0.5716, 0.8089], ["F", "4e", 0.2897, 0.0504, 0.8825], ["F", "4e", 0.2876, 0.0889, 0.6553], ["F", "4e", 0.4232, 0.6544, 0.2613]], "relaxed_in": "r²SCAN", "starting_structure": "a measured one from the Crystallography Open Database"}, "ground_state": {"method": "r²SCAN", "program": "dft", "energy_above_hull_meV_per_atom": 96, "magnetic_order": "ferromagnetic", "kind_of_order_is_decided_in_this_method": false}, "notes_on_the_results": {"notes": ["Every transition is moved up by 1.62 eV, which makes the least direct gap 2.20 eV, as in HSE06. That is also its band gap.", "The transition across r²SCAN's least direct gap, at the zone-boundary point k = (0.5, 0, 0), is forbidden or nearly so: its Kane energy 2|p|²/m is under 0.01 eV. No transition at that point up to 3.0 eV higher has a mean Kane energy of 1 eV.", "The polarisations' onsets lie close together: their spread, from where one reaches 1 per μm to where all do, is 0.07 eV.", "Up to 9 eV, the mean ε₂, smoothed by 0.1 eV, has peaks of 0.24 at 2.4 eV, 1.4 at 6.3 eV, 0.22 at 7.6 eV and 1.9 at 8.8 eV.", "The mean index doesn't rise from 656 nm to 486, where it is 1.58 and 1.53, so it has no Abbe number.", "Sunlight (AM1.5G) offers 10.7 mA/cm² above the band gap of 2.20 eV, of which a film 500 nm thick on a mirror, with no reflection at its front, absorbs 2.9. With only the radiative loss of a perfect absorber with that gap, a film's efficiency would be 4.9%. That is as uncertain as the absorption near the edge.", "The shift exceeds the gap that it corrects, so the strength of the absorption near the edge is uncertain. Where that absorption is strong, the index is uncertain too, even at long wavelengths. In a magnet one shift for all transitions is crude, and those within an ion's own shell, which colour many such crystals, are missing. If p, d or f levels of Ir form a band edge, spin–orbit coupling mixes them, which can brighten a weak or forbidden transition, though not one that parity forbids.", "The remaining notes are on the crystal's structure and ground state.", "Learned potentials relaxed some other structures of this formula and put them higher, and DFT didn't calculate them, so one may still be lower.", "The magnetic order is undecided, since the lowest states are too close to rank with confidence.", "Without a U, the gap in r²SCAN of a compound with moments on an open d shell can be several times too narrow."]}, "run_times": {"this_property": ["HSE06 single point with band energies (56 atoms, 16 k-points, bands at 4 k-points, spin-polarised): 2.0 min on 32 vCPUs (AMD EPYC).", "r²SCAN single point with independent-particle optics (56 atoms, 72 k-points, 36-point k-mesh for the optics, 360 bands, k·p interpolation between the k-points, spin-polarised): 2.8 min on 16 vCPUs (AMD EPYC).", "r²SCAN single point with independent-particle optics (56 atoms, 72 k-points, 1 k-point for the optics, 109 empty bands, spin-polarised): 2.6 min on 16 vCPUs (AMD EPYC).", "Together these used 2.5 vCPU-hours."]}}